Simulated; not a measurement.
{"formula": "InO", "space_group": "I4/mmm", "property": "point defect", "of": {"defect": "In vacancy"}, "method": {"name": "HSE06 supercell at one k-point, with the atoms held where r²SCAN left them after a search in PBEsol, and corrected for its size", "program": "VASP 6.6.1, with our DFT code for the band gap and the permittivities, and pydefect 0.10.1 for the correction", "known_error": "This sort of defect wasn't checked systematically, but donors' levels deeper than 0.1 eV were 0.3 eV from measured ones on average, and anion vacancies' 0.5 eV."}, "notes": ["Charges from +3 to −3 were calculated, in a supercell of 48 atoms whose images lie 9.6 Å apart. There, at one mean-value k-point, away from Γ, VASP relaxed 24 defect structures with PBEsol, and then, with r²SCAN, the best at each charge that the defect held. A relaxation stops, often at its first step in the second functional, once it is predicted to gain under 4 meV more in the first or 8 meV in the second, and that gain is counted. One that runs out of steps may have up to 50 meV left. The size correction (after Kumagai and Oba) uses a static permittivity of 9.4 to 11.8 by axis.", "Only the nearest neighbours are listed, so longer bonds may be left out.", "The remaining notes are on the crystal's structure and ground state.", "The gap of an oxide of Zn, Cd, In or tetravalent Sn in r²SCAN is often half the real one."], "caution": "Some of these results are doubtful; see the notes after them.", "structure": {"cell": {"a": 3.914, "c": 9.507}, "sites": [["In", "4e", 0, 0, 0.1458], ["O", "4d", 0, 0.5, 0.25]], "relaxed_in": "r²SCAN", "starting_structure": "a calculated one from the Alexandria database"}, "values": {"host_band_gap_eV": 1.64, "stable_charges": [1, -1, -2], "further_charges_may_be_stable": true, "transition_levels": [{"charges": "+1/-1", "above_valence_band_eV": 0.87, "below_conduction_band_eV": 0.77}, {"charges": "-1/-2", "above_valence_band_eV": 1.5, "below_conduction_band_eV": 0.13}]}, "ground_state": {"method": "r²SCAN", "program": "our DFT code", "energy_above_hull_meV_per_atom": 0, "magnetic_order": "none"}, "notes_on_the_results": {"notes": ["VASP then ran HSE06 on seven of the defect's structures and on the perfect cell, with the atoms held. Those are the states that were stable in r²SCAN or might become so, and the hybrid hasn't tested any other charge. The valence-band top is the perfect cell's highest level, moved by r²SCAN's step from its k-point to the true top, and the gap of 1.6 eV is HSE06's by our DFT code.", "As the Fermi level rises through the gap, the defect's charge goes from +1 to −1, then −2. (+1/−1) lies 0.87 eV above the valence-band top and 0.77 eV below the conduction-band bottom. It takes more than one electron at once (negative U), and there the charge 0 lies 0.11 eV higher. (−1/−2) lies 1.50 eV above the valence-band top and 0.13 eV below the conduction-band bottom.", "Counting from the valence-band top, the study from r²SCAN's energies, in the same gap, has (+1/−1) at 0.78 eV; (−1/−2) at 1.35 eV.", "At a charge of +1, one O atom nearby moves 2.3 Å away from the site, and then has 2 In at 1.99 to 2.04 Å. At a charge of −1, its 4 nearest O (at first 2.19 Å away) move about 0.15 Å outwards. At a charge of −2, with one unpaired electron and 58% of the atoms' spin on one In, its 4 nearest O (at first 2.19 Å away) move by 0.1 to 0.3 Å outwards.", "That near the conduction-band bottom, and at so high a charge, (−1/−2) may not lie in the gap at all, given the error of the correction for the cell's size.", "The study in r²SCAN has these doubts, which the hybrid hasn't tested. Two or more of the vacancy's holes can bond the anions around it in many ways, and the search began from few of those. In our tests on cations' vacancies a wider one lowered some states by over 1 eV, and changed the stable charges of 25 of 38, mostly by adding a positive one low in the gap. So at the charges that hold that many holes the energy may be too high, and a stable charge or a level may be missing or wrong."]}, "run_times": {"this_property": ["Our DFT code, r²SCAN single point (4 atoms, 128 k-points): 2 s on 4 vCPUs (AMD EPYC 9R45).", "Our DFT code, HSE06 single point with band energies (4 atoms, 243 k-points, bands at 1 k-point): 8 s on 16 vCPUs (AMD EPYC 9R45).", "Our DFT code, r²SCAN single point with band energies (4 atoms, 243 k-points, bands at 4 k-points): 3 s on 4 vCPUs (Intel Xeon 6975P-C).", "Our DFT code, r²SCAN DFPT Γ-point phonons, permittivity and Born charges with their ground state (4 atoms, 288 k-points, further k-points of its own for the field's response): 31 s on 4 vCPUs (Intel Xeon 6975P-C).", "pydefect, finite-size charge corrections, 44 runs: 2 to 4 s each on 4 vCPUs, summing to 99 s.", "Its runs, timed or not, include those on the perfect crystal, and the semilocal search for the defect's structures."]}}